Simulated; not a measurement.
{"formula": "KNaWF6", "space_group": "P-31c", "property": "magnetic ordering temperature, exchange couplings and magnons", "method": {"name": "r²SCAN+U (U = 3 eV on W) fit to collinear orders' energies, with a classical Monte Carlo", "program": "The DFT code and UppASD 6.0.2", "known_error": "On oxides and fluorides with a U it was mostly too low, and came within a quarter of the measured ordering temperature for 7 of 9 in our first test but only 1 of 11 in a second, where it gave 0.1 to 2 times the measured one, and it was far too high for a ferromagnetic iodide."}, "notes": ["These values belong to the calculated collinear order, which may well not be the real one, and another order would have others.", "The couplings are from the energies of collinear orders, with the relaxed crystal held. 10 runs were made, in cells of up to 36 atoms. The k-meshes have 15 to 32 points.", "The values leave out spin–orbit coupling.", "The remaining notes are on the crystal's structure and ground state.", "The gap in r²SCAN+U may be too narrow, but a U on Mo or W can also open a gap in a crystal that is really a metal.", "The magnetic orders were compared without spin–orbit coupling, which is strong on W, and can change which is lowest.", "r²SCAN+U can choose the wrong magnetic order, or give one to a crystal that really has none."], "caution": "The crystal's structure or ground state is in some doubt; see the notes after the results.", "structure": {"cell": {"a": 5.709, "c": 11.029}, "sites": [["K", "2b", 0, 0, 0], ["Na", "2c", "1/3", "2/3", 0.25], ["W", "2d", "2/3", "1/3", 0.25], ["F", "12i", 0.0428, 0.3877, 0.6474]], "relaxed_in": "r²SCAN+U (U = 3 eV on W)", "starting_structure": "a calculated one from the Alexandria database"}, "values": {"curie_temperature_K": null}, "ground_state": {"method": "r²SCAN+U", "program": "dft", "energy_above_hull_meV_per_atom": 24, "magnetic_order": "ferromagnetic", "kind_of_order_is_decided_in_this_method": false}, "notes_on_the_results": {"notes": ["They are fitted to E = −Σ J e·e over pairs of unit vectors, so a positive J favours parallel spins. There are 3 couplings, out to 8.6 Å, which take in those of longer bonds. The fit misses the energies by 0.00 meV per spin, where those energies span 0.03 meV per spin. The spins are W 2.0 μB, by the orders' net moments.", "No coupling reaches 0.01 meV, so its spins are as good as free, and there are no values.", "The remaining notes are on the crystal's structure and ground state.", "The lowest calculated mixture of competing phases rests on the fitted energy of W, with which that metal's compounds are usually off by 0.1 eV for each of its atoms, and seldom by over 0.3. Alloys and other metal-rich compounds of W are left out in r²SCAN+U, and one of them might lower the mixture.", "The magnetic order is undecided, since the lowest states are too close to rank with confidence."]}, "run_times": {"this_property": ["r²SCAN+U single point, 3 runs (spin-polarised): from 17 s (18 atoms, 32 k-points) to 34 s (36 atoms, 16 k-points) on 4 vCPUs (Intel Xeon), summing to 74 s.", "r²SCAN+U single point, 7 runs (36 atoms, spin-polarised): from 10 s to 45 s (both of those: 16 k-points) on 16 vCPUs (Intel Xeon), summing to 2.5 min.", "Together these used 45 vCPU-minutes."]}}